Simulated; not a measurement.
{"formula": "Hg2CdO2(SeO4)", "space_group": "P-1", "property": "electronic permittivity and Born charges", "method": {"name": "HSE06 perturbation theory, with the ions held, on the structure from r²SCAN", "program": "dft", "known_error": "In our tests of HSE06 on 19 crystals without moments, the electronic permittivity was typically 2% from the measured one, and at worst 35% too low."}, "notes": ["The indices and the reflectance, at normal incidence, hold well below the gap and above the vibrations, and the polarisability is by Clausius and Mossotti's relation. A single permittivity is a mean over directions, and the single index and the reflectance follow from the mean electronic permittivity. The principal indices are listed lowest first, and the birefringence is their spread.", "Tensors have x along a and y in the plane of a and b, and a Born tensor is that of the atom at its site's listed position, with a row for each direction of the field. An element's sites are numbered in the structure's order.", "The structure's stability wasn't tested in HSE06.", "The values leave out spin–orbit coupling.", "The remaining notes are on the crystal's structure and ground state.", "The gap of an oxide of Zn, Cd, In or tetravalent Sn in r²SCAN is often half the real one."], "values": {"electronic_permittivity": 3.62, "refractive_index": 1.9, "principal_refractive_indices": [1.791, 1.877, 2.036], "birefringence": 0.244, "reflectance_below_the_gap": 0.097, "electronic_polarisability_Å3_per_formula_unit": 17.3, "electronic_permittivity_tensor": [[4.14, -0.01, 0.05], [-0.01, 3.51, -0.06], [0.05, -0.06, 3.22]], "born_charges_e": [{"site": "Hg1", "mean": 1.86, "tensor": [[2.8, -0.82, 0.29], [-0.42, 1.6, -0.22], [0.14, -0.22, 1.19]]}, {"site": "Hg2", "mean": 2.07, "tensor": [[2.76, 0.77, -0.14], [0.44, 1.73, 0.01], [0.01, -0.02, 1.74]]}, {"site": "Cd", "mean": 2.6, "tensor": [[2.51, 0.06, -0.1], [-0.07, 2.76, -0.18], [-0.04, -0.08, 2.53]]}, {"site": "Se", "mean": 3.55, "tensor": [[3.95, -0.13, 0.07], [-0.03, 3.57, -0.01], [0.09, -0.03, 3.13]]}, {"site": "O1", "mean": -1.69, "tensor": [[-2.27, 0.27, 0.58], [0.26, -1.41, -0.06], [0.51, -0.11, -1.4]]}, {"site": "O2", "mean": -1.65, "tensor": [[-2.47, 0.09, -0.04], [0.01, -1.67, 0], [-0.08, 0.08, -0.82]]}, {"site": "O3", "mean": -1.62, "tensor": [[-1.18, -0.26, 0.08], [-0.32, -1.76, 0.41], [0.11, 0.42, -1.92]]}, {"site": "O4", "mean": -1.55, "tensor": [[-1.22, -0.37, -0.11], [-0.29, -1.85, -0.27], [-0.17, -0.33, -1.58]]}, {"site": "O5", "mean": -1.76, "tensor": [[-2.4, 0.29, -0.64], [0.23, -1.37, 0.22], [-0.66, 0.22, -1.51]]}, {"site": "O6", "mean": -1.82, "tensor": [[-2.48, 0.11, 0], [0.19, -1.61, 0.1], [0.09, 0.08, -1.36]]}]}, "structure": {"cell": {"a": 6.917, "b": 7.197, "c": 7.535, "alpha": 74.8, "beta": 68.01, "gamma": 64.23}, "sites": [["Hg", "2i", 0.1555, 0.3569, 0.2951], ["Hg", "2i", 0.3421, 0.6407, 0.7048], ["Cd", "2i", 0.3336, 0.1364, 0.7119], ["Se", "2i", 0.2026, 0.8683, 0.185], ["O", "2i", 0.0595, 0.0735, 0.6707], ["O", "2i", 0.1505, 0.4784, 0.7403], ["O", "2i", 0.2249, 0.081, 0.0437], ["O", "2i", 0.2746, 0.6776, 0.0651], ["O", "2i", 0.3644, 0.793, 0.3261], ["O", "2i", 0.4493, 0.1989, 0.3628]], "relaxed_in": "r²SCAN", "starting_structure": "a measured one from the Crystallography Open Database"}, "ground_state": {"method": "r²SCAN", "program": "dft", "energy_above_hull_meV_per_atom": 0, "magnetic_order": "none"}, "run_times": {"this_property": ["HSE06 single point (20 atoms, 18 k-points): 17 s on 16 vCPUs (AMD EPYC).", "HSE06 DFPT permittivity and Born charges with their ground state (20 atoms, 18 k-points, further k-points of its own for the field's response): 2.3 min on 16 vCPUs (AMD EPYC).", "Together these used 42 vCPU-minutes."]}}